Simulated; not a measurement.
{"formula": "HfTiMoCo", "space_group": "P4mm", "property": "magnetic moments under pressure", "method": {"name": "r²SCAN, from cells of slightly less and more volume with the shape and atoms relaxed, at 0 K", "program": "dft", "known_error": "In our tests of r²SCAN on three strongly magnetic metals, the net moment's fall with pressure was within 12% of the measured one in two of them, but three times too small in YFe₂, and in 29 crystals whose d ln m/d ln V was 1 or more, another meta-GGA found no magnetic order in half, and typically differed by a factor of two in the rest."}, "notes": ["The values leave out spin–orbit coupling.", "The remaining notes are on the crystal's structure and ground state.", "r²SCAN puts the magnetic metals Cr, Fe and Co too low in energy beside many of their compounds, so one that has been made can seem unstable, most of all where that element is among its competing phases.", "r²SCAN can give a metal moments that are too large, or that the real one lacks, and can choose the wrong order."], "values": {"log_moment_slope_with_log_volume": 2.45, "hydrostatic_bulk_modulus_GPa": 159}, "structure": {"cell": {"a": 3.168, "c": 6.3}, "sites": [["Hf", "1a", 0, 0, 0], ["Ti", "1a", 0, 0, 0.4872], ["Mo", "1b", 0.5, 0.5, 0.7259], ["Co", "1b", 0.5, 0.5, 0.2499]], "relaxed_in": "r²SCAN", "starting_structure": "a calculated one from the Alexandria database"}, "ground_state": {"method": "r²SCAN", "program": "dft", "energy_above_hull_meV_per_atom": 88, "magnetic_order": "antiferromagnetic"}, "notes_on_the_results": {"notes": ["With 2% less and more volume (steps of 0.02 in ln V), and the shape and atoms relaxed, in the same magnetic order, the pressure changes by +3.31 and −3.05 GPa, which is a bulk modulus of 159 GPa. Each 1% of volume changes a by 0.34% and c by 0.33%.", "The integral of the spin density's size, which is 0.52 μB per atom, changes by −4.87% when squeezed and by +4.91% when stretched, so d ln m/d ln V is 2.45."]}, "run_times": {"this_property": ["r²SCAN relaxation in a fixed cell, 5 runs (8 atoms, 676 k-points, spin-polarised): from 15 s (2 steps) to 55 s (4 steps) on 16 vCPUs, summing to 2.9 min."]}}